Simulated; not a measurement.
{"material": "TiGe₂ on In₂AsP(001)", "family": "semiconductors under one contact", "design": {"semiconductor": "In2AsP", "face": "(001)", "contact": "TiGe2"}, "name": "TiGe₂ on In₂AsP(001)", "semiconductor": "In2AsP", "semiconductor_face": "(001)", "contact": "TiGe2", "contact_structure": "C54", "contact_space_group": "Fddd", "spin": "none, so any magnetic order is left out", "terminating_element": null, "segregated_element": null, "method": "Periodic cells of alternating semiconductor and contact, each with two interfaces and its own orientation of the contact, which takes the strain. The learned potential PET-MAD chose each cell's endings and arrangement. Our DFT code then relaxed all but the semiconductor's middle in r²SCAN (PAW, 480 eV). A barrier joins r²SCAN's Fermi level to the bulk's HSE06 band edges through the electrostatic potential in that middle, with spin–orbit coupling in the valence edge. It and the interface energy are means of the cell's two interfaces. The interface energy is against the bulk semiconductor and the strained contact, whose strain energy is the learned potential's, at the chemical potentials given, which are in the middle of any range that is left free, and against the pure element for any added atoms. That with no reservoir has each cell at the potentials that favour it least, of those that the two crystals allow with the difference between the two mixed elements held as given. A relaxation has settled once its forces are under 0.12 eV/Å and the next step promises under 0.03 eV, or once they are under 0.35 eV/Å and two steps have gained under 0.03 eV.", "check_against_measurements": {"summary": "The calculated electron barriers were compared with 84 published values, for cleanly laid metals and a few silicides on 16 semiconductors, and their difference between two semiconductors under one contact was 0.42 eV off (root mean square), or 0.38 eV without two partly finished cases. Diamond, SiC, GaN and ZnO were then set aside, as their barriers had been 0.6 to 1.2 eV off in separate checks of changing the contact, and on the other eleven it was 0.30 eV off, against 0.58 eV for predicting none, with barriers that were 0.16 eV too low on average, and nearly 0.4 eV on ZnS, ZnTe and CdTe. The difference between two contacts on one III–V crystal was worse than predicting none, and so was that between two nitrides or other such compounds on Si or Ge. On Ge, counting a later comparison, six of the seven contacts that were calculated under 0.35 eV measure 0.49 to 0.60. The ordered alloys, InAs, GaSb, AlSb, AlP, BP, BAs, BeTe, CdSe, the polar faces of CdS, compound contacts on any of these but Si and Ge, hole barriers, interface energies and the effect of changing the face are unchecked.", "properties": {"electron barrier": {"bar": "missed, with an error in a change of 0.42 eV, against a bar of 0.40 and 1.50 for predicting no change, once two partly finished cases are counted", "least_change_taken_as_resolved": "0.45 eV"}}, "failed": {"a barrier's change between two contacts on one III–V crystal": "an error in a change of 0.22 eV, against a bar of 0.40 and 0.17 for predicting no change", "a barrier's change between two nitrides or other such compounds on Si or Ge": "an error in a change of 0.36 eV, against a bar of 0.40 and 0.26 for predicting no change"}}, "notes": ["arsenic's chemical potential is against its layers as r²SCAN relaxed them, which lie much further apart than in grey arsenic", "every interface is clean and at 0 K; the search lets the outer 3 to 4 Å of each crystal mix, which for a reactive metal can take up most or all of the contact, as that may be only 11 Å thick", "the search is short and can miss the lowest arrangement, and the barriers have no image lowering or band bending", "the k-mesh is shifted to leave out the zone's centre, so states at a band's very edge aren't sampled; a negative barrier means that the Fermi level lies in the band, and its size is rough", "VASP supplied the band edges' small steps from the k-mesh to the true extrema, and the spin–orbit shift", "the two mixed elements' chemical potentials differ as the energies of formation of InAs and InP do, or as nearly as the contact allows", "In₂AsP is an ordered crystal, which stands for the alloy with equal parts"], "caution": "Some of these results are doubtful; see the notes after them.", "electron_barrier_eV": 0.0, "hole_barrier_eV": 0.75, "hse06_band_gap_eV": 0.75, "interface_energy_J_per_m2": 0.92, "interface_energy_with_no_reservoir_J_per_m2": 1.36, "values_are": "means over the cells", "cells_without_a_result": 0, "barrier_standard_error_eV": 0.08, "barrier_standard_error_is": "from the difference between a cell's two interfaces", "chemical_potentials_against_the_elements_eV": {"In": -0.37, "As": -0.39, "P": -0.37, "Ti": -0.6, "Ge": -0.3}, "cells": [{"contact_face": "(100)", "contact_strains_percent": [-1.5, -2.9], "area_angstrom2": 36.1, "formula": "As10Ge18In18P10Ti12", "electron_barrier_eV": -0.05, "hole_barrier_eV": 0.8, "interface_energy_J_per_m2": 0.85, "rough_electron_barriers_at_the_semiconductors_upper_and_lower_faces_from_the_field_in_its_middle_eV": [-0.32, 0.22], "k_mesh": [4, 4, 1], "largest_force_eV_per_angstrom": 0.039, "relaxation_settled": true, "thickest_mixed_layer_angstrom": 0.0, "contact_atoms": 30, "contact_atoms_over_3.6_angstrom_from_the_semiconductors": 17, "structure_from_the_learned_potential": {"lattice_angstrom": [[4.247, 4.248, 0.0], [-4.247, 4.248, 0.0], [1.897, -1.745, 41.694]], "species": ["Ti", "Ge", "Ge", "Ge", "Ge", "Ti", "Ti", "Ti", "P", "P", "In", "In", "As", "As", "In", "In", "P", "P", "In", "In", "As", "As", "In", "In", "P", "P", "In", "In", "As", "As", "In", "In", "P", "P", "In", "In", "As", "As", "In", "In", "P", "P", "In", "In", "As", "As", "Ti", "Ge", "Ti", "Ge", "Ge", "Ge", "Ti", "Ge", "Ti", "Ge", "Ge", "Ti", "Ge", "Ge", "Ti", "Ge", "Ge", "Ti", "Ge", "Ge", "Ti", "Ge"], "cartesian_positions_angstrom": [[-2.117, 2.161, -17.022], [0.589, 2.11, -16.796], [-0.574, 6.462, -16.784], [2.714, 4.356, -15.598], [-2.712, 4.218, -15.609], [0.003, 4.279, -15.513], [2.132, 2.157, -14.49], [-2.133, 2.166, -14.218], [0.065, 2.689, -13.393], [-0.064, 5.85, -13.373], [-0.01, 0.027, -12.832], [-0.001, 4.259, -11.343], [2.438, 4.261, -10.529], [-2.438, 4.245, -10.531], [2.124, 2.127, -8.965], [2.124, 6.378, -8.956], [0.0, 6.372, -7.501], [0.0, 2.124, -7.501], [0.0, 0.0, -6.048], [0.0, 4.248, -6.048], [2.124, 4.248, -4.501], [-2.124, 4.248, -4.501], [2.124, 2.124, -2.952], [2.124, 6.372, -2.952], [0.0, 6.372, -1.5], [0.0, 2.124, -1.5], [0.0, 0.0, -0.047], [0.0, 4.248, -0.047], [2.124, 4.248, 1.5], [-2.124, 4.248, 1.5], [2.124, 2.124, 3.048], [2.124, 6.372, 3.048], [0.0, 6.372, 4.501], [0.0, 2.124, 4.501], [0.0, 0.0, 5.954], [0.0, 4.248, 5.954], [2.124, 4.248, 7.501], [-2.124, 4.248, 7.501], [2.091, 2.135, 9.05], [2.144, 6.364, 9.024], [0.017, 6.331, 10.463], [-0.031, 2.13, 10.543], [-4.171, 4.18, 11.888], [-0.078, 4.284, 12.005], [2.077, 3.988, 13.499], [-1.964, 4.499, 13.956], [-0.176, 0.386, 14.709], [-0.75, 2.738, 15.554], [1.959, 2.487, 15.677], [0.353, 6.723, 15.901], [2.423, 4.817, 16.785], [-2.94, 4.63, 17.02], [-0.23, 4.658, 17.209], [-0.92, 6.886, 18.305], [-2.348, 2.548, 18.382], [0.401, 2.469, 18.299], [-1.662, 4.707, 19.617], [-0.212, 0.418, 19.672], [1.253, 4.635, 19.598], [-0.882, 2.553, 20.932], [1.897, 2.542, 20.937], [0.442, 6.771, 20.922], [2.573, 4.646, 22.238], [-0.217, 4.664, 22.231], [-3.016, 4.68, 22.238], [-0.874, 6.723, 23.562], [-2.343, 2.538, 23.499], [0.438, 2.608, 23.57]]}, "structure_relaxed_in_r2scan": {"lattice_angstrom": [[4.247, 4.248, 0.0], [-4.247, 4.248, 0.0], [1.902, -1.696, 41.696]], "species": ["Ti", "Ge", "Ge", "Ge", "Ge", "Ti", "Ti", "Ti", "P", "P", "In", "In", "As", "As", "In", "In", "P", "P", "In", "In", "As", "As", "In", "In", "P", "P", "In", "In", "As", "As", "In", "In", "P", "P", "In", "In", "As", "As", "In", "In", "P", "P", "In", "In", "As", "As", "Ti", "Ge", "Ti", "Ge", "Ge", "Ge", "Ti", "Ge", "Ti", "Ge", "Ge", "Ti", "Ge", "Ge", "Ti", "Ge", "Ge", "Ti", "Ge", "Ge", "Ti", "Ge"], "cartesian_positions_angstrom": [[-2.128, 2.146, -17.09], [0.559, 2.088, -16.82], [-0.573, 6.446, -16.834], [2.7, 4.334, -15.664], [-2.71, 4.204, -15.679], [-0.003, 4.268, -15.545], [2.124, 2.139, -14.511], [-2.123, 2.15, -14.266], [0.051, 2.664, -13.389], [-0.052, 5.862, -13.391], [0.007, 0.014, -12.822], [0.004, 4.26, -11.378], [2.421, 4.26, -10.522], [-2.413, 4.25, -10.521], [2.124, 2.13, -8.962], [2.124, 6.378, -8.957], [0.0, 6.372, -7.501], [0.0, 2.124, -7.501], [0.0, 0.0, -6.048], [0.0, 4.248, -6.048], [2.124, 4.248, -4.501], [-2.124, 4.248, -4.501], [2.124, 2.124, -2.952], [2.124, 6.372, -2.952], [0.0, 6.372, -1.5], [0.0, 2.124, -1.5], [0.0, 0.0, -0.047], [0.0, 4.248, -0.047], [2.124, 4.248, 1.5], [-2.124, 4.248, 1.5], [2.124, 2.124, 3.048], [2.124, 6.372, 3.048], [0.0, 6.372, 4.501], [0.0, 2.124, 4.501], [0.0, 0.0, 5.954], [0.0, 4.248, 5.954], [2.124, 4.248, 7.501], [-2.124, 4.248, 7.501], [2.09, 2.135, 9.057], [2.134, 6.356, 9.035], [0.002, 6.32, 10.477], [-0.029, 2.101, 10.537], [-4.194, 4.158, 11.917], [-0.139, 4.241, 11.996], [2.031, 4.08, 13.492], [-2.045, 4.415, 13.92], [-0.234, 0.416, 14.731], [-0.711, 2.802, 15.568], [2.018, 2.478, 15.608], [0.397, 6.737, 15.908], [2.53, 4.734, 16.935], [-3.023, 4.71, 17.045], [-0.248, 4.697, 17.213], [-0.909, 6.87, 18.343], [-2.323, 2.574, 18.297], [0.451, 2.553, 18.342], [-1.655, 4.696, 19.635], [-0.205, 0.459, 19.596], [1.248, 4.712, 19.615], [-0.876, 2.562, 20.909], [1.884, 2.575, 20.899], [0.432, 6.833, 20.906], [2.597, 4.676, 22.198], [-0.21, 4.693, 22.174], [-3.032, 4.717, 22.206], [-0.9, 6.739, 23.494], [-2.348, 2.573, 23.451], [0.459, 2.645, 23.495]]}}, {"contact_face": "(010)", "contact_strains_percent": [1.2, -2.9], "area_angstrom2": 108.3, "formula": "As30Ge59In54P31Ti35", "electron_barrier_eV": 0.14, "hole_barrier_eV": 0.61, "interface_energy_J_per_m2": 0.91, "rough_electron_barriers_at_the_semiconductors_upper_and_lower_faces_from_the_field_in_its_middle_eV": [0.3, -0.03], "k_mesh": [4, 2, 1], "largest_force_eV_per_angstrom": 0.1, "relaxation_settled": true, "thickest_mixed_layer_angstrom": 2.2, "contact_atoms": 94, "contact_atoms_over_3.6_angstrom_from_the_semiconductors": 50, "structure_from_the_learned_potential": {"lattice_angstrom": [[0.0, 8.496, 0.0], [-12.742, -4.248, 0.0], [-0.438, 3.656, 42.28]], "species": ["Ge", "Ge", "Ge", "Ge", "Ge", "Ti", "Ti", "Ti", "Ti", "Ti", "Ge", "Ge", "Ge", "Ge", "Ge", "P", "Ge", "Ge", "P", "Ti", "Ti", "Ti", "Ti", "Ti", "P", "Ge", "P", "Ge", "P", "P", "P", "Ge", "In", "In", "In", "In", "In", "In", "As", "As", "As", "As", "As", "As", "In", "In", "In", "In", "In", "In", "P", "P", "P", "P", "P", "P", "In", "In", "In", "In", "In", "In", "As", "As", "As", "As", "As", "As", "In", "In", "In", "In", "In", "In", "P", "P", "P", "P", "P", "P", "In", "In", "In", "In", "In", "In", "As", "As", "As", "As", "As", "As", "In", "In", "In", "In", "In", "In", "P", "P", "P", "P", "P", "P", "In", "In", "In", "In", "In", "In", "As", "As", "As", "As", "As", "As", "In", "In", "In", "In", "In", "In", "P", "P", "P", "P", "P", "P", "In", "In", "In", "In", "In", "In", "As", "As", "As", "As", "As", "As", "Ti", "Ti", "Ti", "Ti", "Ti", "Ge", "Ge", "Ge", "Ge", "Ge", "Ge", "Ge", "Ge", "Ge", "Ti", "Ti", "Ti", "Ti", "Ti", "Ge", "Ge", "Ge", "Ge", "Ge", "Ge", "Ge", "Ge", "Ge", "Ge", "Ti", "Ti", "Ti", "Ti", "Ti", "Ge", "Ge", "Ge", "Ge", "Ge", "Ge", "Ge", "Ge", "Ge", "Ge", "Ti", "Ti", "Ti", "Ti", "Ti", "Ge", "Ge", "Ge", "Ge", "Ge", "Ge", "Ge", "Ge", "Ge", "Ge", "Ti", "Ti", "Ti", "Ti", "Ti", "Ge", "Ge", "Ge", "Ge", "Ge"], "cartesian_positions_angstrom": [[-6.911, 4.256, -17.673], [-4.37, -0.096, -17.566], [-12.012, 4.189, -17.508], [-1.824, 4.212, -17.477], [-9.491, 0.047, -17.502], [-10.644, -2.186, -16.992], [-3.238, 2.098, -16.925], [-8.032, 2.106, -16.865], [-5.676, 6.329, -16.78], [-0.526, 6.334, -16.599], [-1.758, 0.082, -16.071], [-4.29, 4.296, -16.117], [-12.217, -0.283, -16.072], [-6.975, -0.067, -16.131], [-9.53, 4.027, -16.076], [-5.612, 2.134, -15.759], [-8.251, -2.301, -15.763], [-3.054, 6.451, -15.166], [-11.141, 1.792, -14.933], [-6.802, 4.165, -14.907], [-11.952, 4.164, -14.861], [-4.563, 0.02, -14.829], [-9.442, -0.139, -14.8], [-1.865, 4.239, -14.745], [-11.1, -1.997, -14.555], [-2.694, 1.81, -14.318], [-5.803, 6.353, -14.065], [-8.285, 2.139, -13.934], [-0.326, 6.194, -13.786], [-5.819, 2.034, -13.557], [-7.987, -1.985, -13.399], [-0.402, 2.079, -13.36], [-4.27, 4.226, -12.675], [-4.183, -0.133, -12.1], [-8.477, 4.233, -12.074], [-0.12, 8.321, -11.929], [-8.386, 0.192, -11.916], [-0.102, 4.268, -11.836], [-6.246, 4.284, -10.651], [-10.616, 4.213, -10.556], [-10.602, 0.01, -10.511], [-2.356, 4.283, -10.554], [-6.269, 0.045, -10.419], [-2.18, -0.053, -10.387], [-10.618, -2.147, -8.951], [-10.607, 2.128, -8.925], [-6.37, -2.162, -8.977], [-6.353, 2.237, -8.969], [-2.141, 6.297, -8.897], [-2.132, 2.182, -8.954], [-8.495, -2.124, -7.501], [-8.495, 2.124, -7.501], [-4.247, 6.372, -7.501], [-4.247, 2.124, -7.501], [0.0, 6.372, -7.501], [0.0, 2.124, -7.501], [-8.495, 0.0, -6.048], [-8.495, 4.248, -6.048], [-4.247, 0.0, -6.048], [-4.247, 4.248, -6.048], [0.0, 0.0, -6.048], [0.0, 4.248, -6.048], [-10.618, 0.0, -4.501], [-10.618, 4.248, -4.501], [-6.371, 0.0, -4.501], [-6.371, 4.248, -4.501], [-2.124, 0.0, -4.501], [-2.124, 4.248, -4.501], [-10.618, -2.124, -2.952], [-10.618, 2.124, -2.952], [-6.371, -2.124, -2.952], [-6.371, 2.124, -2.952], [-2.124, 6.372, -2.952], [-2.124, 2.124, -2.952], [-8.495, -2.124, -1.5], [-8.495, 2.124, -1.5], [-4.247, 6.372, -1.5], [-4.247, 2.124, -1.5], [0.0, 6.372, -1.5], [0.0, 2.124, -1.5], [-8.495, 0.0, -0.047], [-8.495, 4.248, -0.047], [-4.247, 0.0, -0.047], [-4.247, 4.248, -0.047], [0.0, 0.0, -0.047], [0.0, 4.248, -0.047], [-10.618, 0.0, 1.5], [-10.618, 4.248, 1.5], [-6.371, 0.0, 1.5], [-6.371, 4.248, 1.5], [-2.124, 0.0, 1.5], [-2.124, 4.248, 1.5], [-10.618, -2.124, 3.048], [-10.618, 2.124, 3.048], [-6.371, -2.124, 3.048], [-6.371, 2.124, 3.048], [-2.124, 6.372, 3.048], [-2.124, 2.124, 3.048], [-8.495, -2.124, 4.501], [-8.495, 2.124, 4.501], [-4.247, 6.372, 4.501], [-4.247, 2.124, 4.501], [0.0, 6.372, 4.501], [0.0, 2.124, 4.501], [-8.495, 0.0, 5.954], [-8.495, 4.248, 5.954], [-4.247, 0.0, 5.954], [-4.247, 4.248, 5.954], [0.0, 0.0, 5.954], [0.0, 4.248, 5.954], [-10.618, 0.0, 7.501], [-10.618, 4.248, 7.501], [-6.371, 0.0, 7.501], [-6.371, 4.248, 7.501], [-2.124, 0.0, 7.501], [-2.124, 4.248, 7.501], [-10.618, -2.092, 9.006], [-10.661, 2.092, 9.068], [-6.332, -2.138, 9.069], [-6.374, 2.129, 9.089], [-2.104, 6.38, 9.014], [-2.137, 2.115, 9.064], [-8.504, -2.025, 10.45], [-4.16, 6.234, 10.485], [-12.718, -2.079, 10.494], [-0.063, 6.344, 10.556], [-4.24, 2.092, 10.573], [-8.531, 2.116, 10.575], [-9.274, 4.319, 11.705], [-12.17, 4.28, 11.847], [-4.176, -0.118, 11.955], [-0.637, 4.212, 11.99], [-8.876, 0.031, 12.108], [-3.911, 4.146, 12.198], [-6.12, 5.899, 13.113], [-6.147, 1.488, 13.916], [-8.553, -2.764, 13.929], [-1.012, 1.454, 13.943], [-11.915, 0.961, 14.244], [-2.549, 6.398, 14.362], [-2.055, 3.745, 14.572], [-4.878, -0.6, 14.665], [-7.236, 3.651, 14.676], [-9.87, -0.7, 14.689], [-0.024, 7.724, 14.769], [-3.506, 1.571, 14.805], [-8.662, 1.514, 15.01], [-11.283, -2.81, 15.084], [-5.953, 5.725, 15.553], [-4.658, 3.571, 15.981], [-9.939, 3.604, 15.964], [-7.387, -0.596, 16.018], [-12.437, -0.647, 16.061], [-2.43, -0.473, 16.155], [-6.094, 1.526, 16.686], [-8.58, -2.794, 16.687], [-0.946, 1.485, 16.716], [-11.118, 1.486, 16.799], [-3.568, 5.765, 16.827], [-2.216, 3.64, 17.32], [-9.87, -0.672, 17.399], [-12.462, 3.576, 17.406], [-7.342, 3.602, 17.41], [-4.839, -0.563, 17.449], [-0.99, 5.739, 18.198], [-3.508, 1.53, 18.22], [-6.079, 5.752, 18.281], [-8.622, 1.486, 18.147], [-11.179, -2.78, 18.163], [-2.266, -0.62, 18.907], [-4.79, 3.627, 18.884], [-7.361, -0.621, 18.917], [-9.896, 3.61, 18.862], [-12.42, -0.626, 18.873], [-3.506, 5.741, 19.608], [-6.082, 1.511, 19.556], [-8.644, -2.757, 19.554], [-11.175, 1.498, 19.586], [-0.963, 1.5, 19.579], [-2.233, 3.618, 20.416], [-4.79, -0.617, 20.408], [-7.354, 3.624, 20.391], [-9.907, -0.633, 20.393], [-12.457, 3.62, 20.419], [-3.507, 1.498, 21.081], [-6.065, 5.744, 21.059], [-8.632, 1.498, 21.032], [-11.178, -2.752, 21.073], [-0.974, 5.742, 21.095], [-4.789, 3.62, 21.73], [-7.345, -0.623, 21.723], [-9.9, 3.62, 21.719], [-12.457, -0.641, 21.76], [-2.231, -0.623, 21.783], [-3.507, 5.748, 22.568], [-6.053, 1.507, 22.581], [-8.645, -2.756, 22.557], [-11.2, 1.49, 22.538], [-0.98, 1.493, 22.657], [-4.788, -0.613, 23.258], [-7.35, 3.626, 23.22], [-9.892, -0.638, 23.264], [-12.44, 3.613, 23.334], [-2.266, 3.623, 23.314], [-6.075, 5.742, 23.831], [-8.657, 1.54, 23.824], [-11.168, -2.746, 23.938], [-0.985, 5.733, 24.016], [-3.527, 1.491, 23.984]]}, "structure_relaxed_in_r2scan": {"lattice_angstrom": [[0.0, 8.496, 0.0], [-12.742, -4.248, 0.0], [-0.424, 3.624, 42.29]], "species": ["Ge", "Ge", "Ge", "Ge", "Ge", "Ti", "Ti", "Ti", "Ti", "Ti", "Ge", "Ge", "Ge", "Ge", "Ge", "P", "Ge", "Ge", "P", "Ti", "Ti", "Ti", "Ti", "Ti", "P", "Ge", "P", "Ge", "P", "P", "P", "Ge", "In", "In", "In", "In", "In", "In", "As", "As", "As", "As", "As", "As", "In", "In", "In", "In", "In", "In", "P", "P", "P", "P", "P", "P", "In", "In", "In", "In", "In", "In", "As", "As", "As", "As", "As", "As", "In", "In", "In", "In", "In", "In", "P", "P", "P", "P", "P", "P", "In", "In", "In", "In", "In", "In", "As", "As", "As", "As", "As", "As", "In", "In", "In", "In", "In", "In", "P", "P", "P", "P", "P", "P", "In", "In", "In", "In", "In", "In", "As", "As", "As", "As", "As", "As", "In", "In", "In", "In", "In", "In", "P", "P", "P", "P", "P", "P", "In", "In", "In", "In", "In", "In", "As", "As", "As", "As", "As", "As", "Ti", "Ti", "Ti", "Ti", "Ti", "Ge", "Ge", "Ge", "Ge", "Ge", "Ge", "Ge", "Ge", "Ge", "Ti", "Ti", "Ti", "Ti", "Ti", "Ge", "Ge", "Ge", "Ge", "Ge", "Ge", "Ge", "Ge", "Ge", "Ge", "Ti", "Ti", "Ti", "Ti", "Ti", "Ge", "Ge", "Ge", "Ge", "Ge", "Ge", "Ge", "Ge", "Ge", "Ge", "Ti", "Ti", "Ti", "Ti", "Ti", "Ge", "Ge", "Ge", "Ge", "Ge", "Ge", "Ge", "Ge", "Ge", "Ge", "Ti", "Ti", "Ti", "Ti", "Ti", "Ge", "Ge", "Ge", "Ge", "Ge"], "cartesian_positions_angstrom": [[-6.912, 4.276, -17.687], [-4.339, -0.072, -17.562], [-12.047, 4.238, -17.524], [-1.81, 4.261, -17.518], [-9.562, 0.082, -17.504], [-10.659, -2.159, -16.922], [-3.21, 2.128, -16.903], [-8.057, 2.117, -16.858], [-5.669, 6.343, -16.762], [-0.518, 6.366, -16.591], [-1.788, 0.075, -16.084], [-4.302, 4.304, -16.141], [-12.204, -0.248, -16.133], [-6.989, -0.052, -16.19], [-9.512, 4.059, -16.141], [-5.613, 2.135, -15.727], [-8.253, -2.268, -15.75], [-3.051, 6.458, -15.144], [-11.139, 1.787, -14.892], [-6.822, 4.174, -14.914], [-11.892, 4.129, -14.852], [-4.605, 0.016, -14.82], [-9.497, -0.175, -14.8], [-1.863, 4.238, -14.78], [-10.908, -2.226, -14.394], [-2.667, 1.82, -14.345], [-5.79, 6.343, -14.044], [-8.275, 2.087, -13.918], [-0.35, 6.209, -13.812], [-5.819, 2.074, -13.53], [-7.967, -2.049, -13.389], [-0.33, 2.15, -13.485], [-4.232, 4.245, -12.757], [-4.164, -0.131, -12.13], [-8.484, 4.164, -12.083], [-0.143, 8.397, -11.975], [-8.362, 0.153, -11.928], [-0.134, 4.255, -11.862], [-6.225, 4.258, -10.672], [-10.638, 4.215, -10.568], [-10.611, 0.012, -10.541], [-2.372, 4.286, -10.552], [-6.256, 0.02, -10.427], [-2.181, -0.046, -10.392], [-10.62, -2.145, -8.969], [-10.612, 2.13, -8.943], [-6.373, -2.197, -8.987], [-6.353, 2.222, -8.979], [-2.134, 6.294, -8.902], [-2.129, 2.196, -8.959], [-8.495, -2.124, -7.501], [-8.495, 2.124, -7.501], [-4.247, 6.372, -7.501], [-4.247, 2.124, -7.501], [0.0, 6.372, -7.501], [0.0, 2.124, -7.501], [-8.495, 0.0, -6.048], [-8.495, 4.248, -6.048], [-4.247, 0.0, -6.048], [-4.247, 4.248, -6.048], [0.0, 0.0, -6.048], [0.0, 4.248, -6.048], [-10.618, 0.0, -4.501], [-10.618, 4.248, -4.501], [-6.371, 0.0, -4.501], [-6.371, 4.248, -4.501], [-2.124, 0.0, -4.501], [-2.124, 4.248, -4.501], [-10.618, -2.124, -2.952], [-10.618, 2.124, -2.952], [-6.371, -2.124, -2.952], [-6.371, 2.124, -2.952], [-2.124, 6.372, -2.952], [-2.124, 2.124, -2.952], [-8.495, -2.124, -1.5], [-8.495, 2.124, -1.5], [-4.247, 6.372, -1.5], [-4.247, 2.124, -1.5], [0.0, 6.372, -1.5], [0.0, 2.124, -1.5], [-8.495, 0.0, -0.047], [-8.495, 4.248, -0.047], [-4.247, 0.0, -0.047], [-4.247, 4.248, -0.047], [0.0, 0.0, -0.047], [0.0, 4.248, -0.047], [-10.618, 0.0, 1.5], [-10.618, 4.248, 1.5], [-6.371, 0.0, 1.5], [-6.371, 4.248, 1.5], [-2.124, 0.0, 1.5], [-2.124, 4.248, 1.5], [-10.618, -2.124, 3.048], [-10.618, 2.124, 3.048], [-6.371, -2.124, 3.048], [-6.371, 2.124, 3.048], [-2.124, 6.372, 3.048], [-2.124, 2.124, 3.048], [-8.495, -2.124, 4.501], [-8.495, 2.124, 4.501], [-4.247, 6.372, 4.501], [-4.247, 2.124, 4.501], [0.0, 6.372, 4.501], [0.0, 2.124, 4.501], [-8.495, 0.0, 5.954], [-8.495, 4.248, 5.954], [-4.247, 0.0, 5.954], [-4.247, 4.248, 5.954], [0.0, 0.0, 5.954], [0.0, 4.248, 5.954], [-10.618, 0.0, 7.501], [-10.618, 4.248, 7.501], [-6.371, 0.0, 7.501], [-6.371, 4.248, 7.501], [-2.124, 0.0, 7.501], [-2.124, 4.248, 7.501], [-10.616, -2.093, 9.013], [-10.65, 2.095, 9.078], [-6.326, -2.138, 9.064], [-6.365, 2.129, 9.1], [-2.102, 6.382, 9.018], [-2.146, 2.112, 9.069], [-8.5, -2.052, 10.45], [-4.166, 6.253, 10.482], [-12.722, -2.089, 10.496], [-0.06, 6.332, 10.553], [-4.243, 2.106, 10.587], [-8.524, 2.102, 10.588], [-9.272, 4.301, 11.725], [-12.179, 4.263, 11.844], [-4.247, -0.113, 11.971], [-0.628, 4.205, 11.983], [-8.958, -0.004, 12.087], [-3.905, 4.186, 12.206], [-6.131, 5.888, 13.112], [-6.191, 1.512, 13.952], [-8.56, -2.767, 13.959], [-0.97, 1.452, 13.94], [-11.955, 0.974, 14.242], [-2.554, 6.38, 14.357], [-2.048, 3.769, 14.573], [-4.898, -0.579, 14.68], [-7.245, 3.669, 14.729], [-9.868, -0.699, 14.699], [0.041, 7.719, 14.782], [-3.45, 1.554, 14.853], [-8.661, 1.506, 15.087], [-11.286, -2.799, 15.104], [-5.959, 5.749, 15.551], [-4.668, 3.581, 15.936], [-9.924, 3.624, 15.957], [-7.373, -0.599, 16.042], [-12.42, -0.627, 16.082], [-2.382, -0.492, 16.163], [-6.079, 1.532, 16.705], [-8.573, -2.786, 16.724], [-0.927, 1.494, 16.714], [-11.089, 1.499, 16.783], [-3.56, 5.764, 16.795], [-2.242, 3.626, 17.35], [-9.878, -0.666, 17.432], [-12.462, 3.58, 17.433], [-7.336, 3.603, 17.454], [-4.823, -0.574, 17.45], [-0.997, 5.736, 18.146], [-3.512, 1.51, 18.228], [-6.069, 5.742, 18.297], [-8.62, 1.49, 18.171], [-11.177, -2.769, 18.188], [-2.236, -0.629, 18.931], [-4.779, 3.623, 18.889], [-7.349, -0.624, 18.914], [-9.892, 3.612, 18.855], [-12.425, -0.611, 18.888], [-3.505, 5.744, 19.621], [-6.066, 1.503, 19.588], [-8.635, -2.756, 19.596], [-11.173, 1.508, 19.603], [-0.961, 1.509, 19.598], [-2.23, 3.621, 20.404], [-4.791, -0.621, 20.411], [-7.337, 3.624, 20.41], [-9.898, -0.623, 20.394], [-12.455, 3.635, 20.41], [-3.507, 1.495, 21.075], [-6.056, 5.742, 21.085], [-8.619, 1.499, 21.051], [-11.166, -2.746, 21.084], [-0.967, 5.75, 21.073], [-4.776, 3.618, 21.748], [-7.344, -0.63, 21.746], [-9.911, 3.61, 21.74], [-12.451, -0.629, 21.767], [-2.23, -0.621, 21.79], [-3.489, 5.746, 22.555], [-6.046, 1.499, 22.576], [-8.65, -2.765, 22.573], [-11.207, 1.491, 22.558], [-0.979, 1.503, 22.603], [-4.773, -0.625, 23.257], [-7.334, 3.624, 23.236], [-9.894, -0.634, 23.26], [-12.439, 3.63, 23.272], [-2.244, 3.634, 23.3], [-6.049, 5.735, 23.864], [-8.678, 1.545, 23.824], [-11.196, -2.728, 23.968], [-0.97, 5.752, 24.073], [-3.507, 1.49, 23.963]]}}, {"contact_face": "(010)", "contact_strains_percent": [1.0, -2.7], "area_angstrom2": 108.3, "formula": "As30Ge52In54P30Ti31", "electron_barrier_eV": -0.01, "hole_barrier_eV": 0.76, "interface_energy_J_per_m2": 0.8, "rough_electron_barriers_at_the_semiconductors_upper_and_lower_faces_from_the_field_in_its_middle_eV": [-0.08, 0.06], "k_mesh": [4, 2, 1], "largest_force_eV_per_angstrom": 0.077, "relaxation_settled": true, "thickest_mixed_layer_angstrom": 1.1, "contact_atoms": 83, "contact_atoms_over_3.6_angstrom_from_the_semiconductors": 45, "structure_from_the_learned_potential": {"lattice_angstrom": [[0.0, 8.496, 0.0], [-12.742, -4.248, 0.0], [5.298, 0.041, 40.252]], "species": ["Ge", "Ge", "Ge", "Ge", "Ge", "Ti", "Ti", "Ti", "Ti", "Ti", "Ge", "Ge", "Ge", "Ge", "Ge", "Ge", "Ge", "Ge", "Ge", "P", "Ti", "Ti", "Ti", "Ti", "Ti", "P", "P", "P", "P", "Ti", "In", "In", "In", "In", "In", "In", "As", "As", "As", "As", "As", "As", "In", "In", "In", "In", "In", "In", "P", "P", "P", "P", "P", "P", "In", "In", "In", "In", "In", "In", "As", "As", "As", "As", "As", "As", "In", "In", "In", "In", "In", "In", "P", "P", "P", "P", "P", "P", "In", "In", "In", "In", "In", "In", "As", "As", "As", "As", "As", "As", "In", "In", "In", "In", "In", "In", "P", "P", "P", "P", "P", "P", "In", "In", "In", "In", "In", "In", "As", "As", "As", "As", "As", "As", "In", "In", "In", "In", "In", "In", "P", "P", "P", "P", "P", "P", "In", "In", "In", "In", "In", "In", "As", "As", "As", "As", "As", "As", "Ge", "Ge", "Ge", "P", "Ti", "Ti", "Ti", "Ti", "Ti", "Ge", "Ge", "Ge", "Ge", "Ge", "Ge", "Ge", "Ge", "Ge", "Ge", "Ti", "Ti", "Ti", "Ti", "Ti", "Ge", "Ge", "Ge", "Ge", "Ge", "Ge", "Ge", "Ge", "Ge", "Ge", "Ti", "Ti", "Ti", "Ti", "Ti", "Ge", "Ge", "Ge", "Ge", "Ge", "Ge", "Ge", "Ge", "Ge", "Ge", "Ti", "Ti", "Ti", "Ti", "Ti", "Ge", "Ge", "Ge", "Ge", "Ge"], "cartesian_positions_angstrom": [[-0.507, 6.251, -17.0], [-2.933, 2.069, -16.999], [-8.084, 2.083, -16.971], [-5.553, 6.283, -16.98], [-10.576, -2.244, -16.83], [-10.654, 2.044, -16.343], [-5.505, 2.066, -16.289], [-3.026, 6.306, -16.27], [-8.058, -2.11, -16.215], [-0.411, 2.118, -16.155], [-12.101, 4.115, -15.722], [-4.212, -0.035, -15.649], [-6.968, 4.178, -15.485], [-1.795, 4.191, -15.367], [-9.329, -0.004, -15.27], [-4.4, 4.19, -15.092], [-11.932, -0.092, -14.878], [-6.7, -0.038, -14.89], [-1.758, -0.016, -14.643], [-10.336, 3.493, -14.268], [-7.93, 2.093, -14.247], [-0.611, 6.298, -14.254], [-3.024, 2.101, -14.221], [-5.484, 6.336, -14.209], [-10.585, -2.331, -14.128], [-5.433, 2.08, -13.585], [-3.074, 6.321, -13.588], [-8.071, -2.431, -13.545], [-0.377, 1.977, -13.431], [-10.596, 1.307, -13.122], [-8.222, -0.089, -12.219], [-4.165, -0.027, -12.174], [-4.327, 4.233, -12.094], [-0.315, 4.307, -12.086], [-12.694, 3.848, -12.088], [-8.451, 3.846, -12.024], [-10.633, 0.11, -10.724], [-10.593, 4.31, -10.526], [-6.257, -0.065, -10.502], [-2.086, -0.01, -10.521], [-6.377, 4.245, -10.452], [-2.275, 4.188, -10.416], [-10.619, -2.044, -9.0], [-10.618, 2.171, -8.962], [-6.358, -2.135, -8.917], [-6.352, 2.087, -8.954], [-2.146, 6.39, -8.949], [-2.136, 2.047, -8.919], [-8.495, -2.124, -7.501], [-8.495, 2.124, -7.501], [-4.247, 6.372, -7.501], [-4.247, 2.124, -7.501], [0.0, 6.372, -7.501], [0.0, 2.124, -7.501], [-8.495, 0.0, -6.048], [-8.495, 4.248, -6.048], [-4.247, 0.0, -6.048], [-4.247, 4.248, -6.048], [0.0, 0.0, -6.048], [0.0, 4.248, -6.048], [-10.618, 0.0, -4.501], [-10.618, 4.248, -4.501], [-6.371, 0.0, -4.501], [-6.371, 4.248, -4.501], [-2.124, 0.0, -4.501], [-2.124, 4.248, -4.501], [-10.618, -2.124, -2.952], [-10.618, 2.124, -2.952], [-6.371, -2.124, -2.952], [-6.371, 2.124, -2.952], [-2.124, 6.372, -2.952], [-2.124, 2.124, -2.952], [-8.495, -2.124, -1.5], [-8.495, 2.124, -1.5], [-4.247, 6.372, -1.5], [-4.247, 2.124, -1.5], [0.0, 6.372, -1.5], [0.0, 2.124, -1.5], [-8.495, 0.0, -0.047], [-8.495, 4.248, -0.047], [-4.247, 0.0, -0.047], [-4.247, 4.248, -0.047], [0.0, 0.0, -0.047], [0.0, 4.248, -0.047], [-10.618, 0.0, 1.5], [-10.618, 4.248, 1.5], [-6.371, 0.0, 1.5], [-6.371, 4.248, 1.5], [-2.124, 0.0, 1.5], [-2.124, 4.248, 1.5], [-10.618, -2.124, 3.048], [-10.618, 2.124, 3.048], [-6.371, -2.124, 3.048], [-6.371, 2.124, 3.048], [-2.124, 6.372, 3.048], [-2.124, 2.124, 3.048], [-8.495, -2.124, 4.501], [-8.495, 2.124, 4.501], [-4.247, 6.372, 4.501], [-4.247, 2.124, 4.501], [0.0, 6.372, 4.501], [0.0, 2.124, 4.501], [-8.495, 0.0, 5.954], [-8.495, 4.248, 5.954], [-4.247, 0.0, 5.954], [-4.247, 4.248, 5.954], [0.0, 0.0, 5.954], [0.0, 4.248, 5.954], [-10.618, 0.0, 7.501], [-10.618, 4.248, 7.501], [-6.371, 0.0, 7.501], [-6.371, 4.248, 7.501], [-2.124, 0.0, 7.501], [-2.124, 4.248, 7.501], [-10.62, -2.124, 9.052], [-10.601, 2.124, 9.043], [-6.372, -2.12, 9.04], [-6.344, 2.121, 9.04], [-2.152, 6.375, 9.025], [-2.155, 2.122, 9.05], [-0.025, 6.379, 10.446], [-8.452, 2.093, 10.494], [-4.255, 6.399, 10.509], [-0.027, 2.122, 10.493], [-8.479, -2.139, 10.512], [-4.26, 2.098, 10.559], [-0.045, 4.273, 11.895], [-4.276, 4.271, 11.948], [-0.021, 8.476, 11.917], [-8.479, 4.216, 11.936], [-8.52, -0.019, 11.972], [-4.242, -0.024, 12.063], [-10.629, 4.055, 13.463], [-10.706, 0.142, 13.468], [-2.119, 4.411, 13.58], [-2.034, -0.088, 13.644], [-6.384, 4.194, 13.683], [-6.434, -0.055, 13.722], [-2.992, 2.138, 14.629], [-5.204, 6.336, 14.66], [-10.385, -2.142, 14.626], [-8.036, 2.068, 15.03], [-10.328, 2.092, 15.306], [-5.606, 2.052, 15.341], [-2.754, 6.402, 15.351], [-7.747, -2.131, 15.419], [-0.356, 2.051, 15.412], [-9.046, -0.046, 16.119], [-11.783, 4.148, 16.115], [-4.118, -0.01, 16.157], [-1.41, 4.292, 16.185], [-6.592, 4.258, 16.39], [-4.026, 4.241, 16.626], [-9.156, 4.246, 16.639], [-11.626, 0.034, 16.65], [-1.554, -0.073, 16.747], [-6.597, -0.051, 16.914], [-2.771, 2.105, 17.46], [-10.466, -2.144, 17.456], [-5.337, 6.337, 17.553], [-0.228, 6.345, 17.55], [-7.854, 2.108, 17.57], [-10.407, 2.119, 18.209], [-7.918, -2.176, 18.259], [-2.798, 6.332, 18.246], [-0.238, 2.113, 18.178], [-5.301, 2.134, 18.226], [-11.705, 4.244, 18.901], [-9.157, -0.026, 18.921], [-4.054, -0.016, 18.937], [-1.513, 4.211, 18.972], [-6.602, 4.221, 19.044], [-1.509, -0.014, 19.634], [-11.703, -0.019, 19.587], [-6.603, -0.035, 19.695], [-4.053, 4.228, 19.638], [-9.161, 4.219, 19.621], [-0.234, 6.356, 20.363], [-10.432, -2.139, 20.367], [-5.311, 6.36, 20.425], [-2.792, 2.094, 20.39], [-7.889, 2.076, 20.403], [-10.448, 2.092, 21.079], [-7.86, -2.148, 21.136], [-2.78, 6.371, 21.129], [-0.242, 2.1, 21.093], [-5.337, 2.083, 21.11], [-9.153, -0.027, 21.853], [-6.599, 4.214, 21.85], [-1.507, 4.236, 21.833], [-11.703, 4.23, 21.799], [-4.069, -0.021, 21.935], [-11.699, -0.024, 22.484], [-9.165, 4.211, 22.482], [-4.039, 4.241, 22.535], [-1.503, -0.021, 22.555], [-6.608, -0.068, 22.62]]}, "structure_relaxed_in_r2scan": {"lattice_angstrom": [[0.0, 8.496, 0.0], [-12.742, -4.248, 0.0], [5.333, 0.048, 40.295]], "species": ["Ge", "Ge", "Ge", "Ge", "Ge", "Ti", "Ti", "Ti", "Ti", "Ti", "Ge", "Ge", "Ge", "Ge", "Ge", "Ge", "Ge", "Ge", "Ge", "P", "Ti", "Ti", "Ti", "Ti", "Ti", "P", "P", "P", "P", "Ti", "In", "In", "In", "In", "In", "In", "As", "As", "As", "As", "As", "As", "In", "In", "In", "In", "In", "In", "P", "P", "P", "P", "P", "P", "In", "In", "In", "In", "In", "In", "As", "As", "As", "As", "As", "As", "In", "In", "In", "In", "In", "In", "P", "P", "P", "P", "P", "P", "In", "In", "In", "In", "In", "In", "As", "As", "As", "As", "As", "As", "In", "In", "In", "In", "In", "In", "P", "P", "P", "P", "P", "P", "In", "In", "In", "In", "In", "In", "As", "As", "As", "As", "As", "As", "In", "In", "In", "In", "In", "In", "P", "P", "P", "P", "P", "P", "In", "In", "In", "In", "In", "In", "As", "As", "As", "As", "As", "As", "Ge", "Ge", "Ge", "P", "Ti", "Ti", "Ti", "Ti", "Ti", "Ge", "Ge", "Ge", "Ge", "Ge", "Ge", "Ge", "Ge", "Ge", "Ge", "Ti", "Ti", "Ti", "Ti", "Ti", "Ge", "Ge", "Ge", "Ge", "Ge", "Ge", "Ge", "Ge", "Ge", "Ge", "Ti", "Ti", "Ti", "Ti", "Ti", "Ge", "Ge", "Ge", "Ge", "Ge", "Ge", "Ge", "Ge", "Ge", "Ge", "Ti", "Ti", "Ti", "Ti", "Ti", "Ge", "Ge", "Ge", "Ge", "Ge"], "cartesian_positions_angstrom": [[-0.519, 6.254, -17.011], [-2.963, 2.056, -17.022], [-8.105, 2.078, -16.993], [-5.587, 6.285, -17.0], [-10.61, -2.227, -16.928], [-10.677, 2.045, -16.319], [-5.525, 2.063, -16.246], [-3.052, 6.309, -16.214], [-8.095, -2.103, -16.222], [-0.428, 2.105, -16.15], [-12.073, 4.131, -15.73], [-4.264, -0.046, -15.653], [-7.005, 4.192, -15.456], [-1.79, 4.176, -15.41], [-9.358, -0.002, -15.279], [-4.414, 4.192, -15.148], [-11.932, -0.07, -14.87], [-6.747, -0.06, -14.875], [-1.762, -0.018, -14.709], [-10.268, 3.508, -14.278], [-7.931, 2.067, -14.278], [-0.702, 6.262, -14.274], [-3.027, 2.102, -14.273], [-5.531, 6.319, -14.256], [-10.617, -2.348, -14.213], [-5.398, 2.101, -13.546], [-3.16, 6.316, -13.52], [-8.099, -2.402, -13.539], [-0.369, 1.959, -13.414], [-10.595, 1.396, -13.132], [-8.252, -0.048, -12.211], [-4.163, -0.007, -12.189], [-4.3, 4.212, -12.091], [-0.241, 4.313, -12.065], [-12.698, 3.819, -12.128], [-8.379, 3.863, -12.077], [-10.605, 0.095, -10.668], [-10.573, 4.273, -10.571], [-6.261, -0.057, -10.507], [-2.083, -0.006, -10.524], [-6.346, 4.256, -10.436], [-2.237, 4.188, -10.421], [-10.621, -2.09, -9.027], [-10.617, 2.172, -8.978], [-6.364, -2.126, -8.92], [-6.345, 2.093, -8.959], [-2.151, 6.394, -8.956], [-2.124, 2.047, -8.925], [-8.495, -2.124, -7.501], [-8.495, 2.124, -7.501], [-4.247, 6.372, -7.501], [-4.247, 2.124, -7.501], [0.0, 6.372, -7.501], [0.0, 2.124, -7.501], [-8.495, 0.0, -6.048], [-8.495, 4.248, -6.048], [-4.247, 0.0, -6.048], [-4.247, 4.248, -6.048], [0.0, 0.0, -6.048], [0.0, 4.248, -6.048], [-10.618, 0.0, -4.501], [-10.618, 4.248, -4.501], [-6.371, 0.0, -4.501], [-6.371, 4.248, -4.501], [-2.124, 0.0, -4.501], [-2.124, 4.248, -4.501], [-10.618, -2.124, -2.952], [-10.618, 2.124, -2.952], [-6.371, -2.124, -2.952], [-6.371, 2.124, -2.952], [-2.124, 6.372, -2.952], [-2.124, 2.124, -2.952], [-8.495, -2.124, -1.5], [-8.495, 2.124, -1.5], [-4.247, 6.372, -1.5], [-4.247, 2.124, -1.5], [0.0, 6.372, -1.5], [0.0, 2.124, -1.5], [-8.495, 0.0, -0.047], [-8.495, 4.248, -0.047], [-4.247, 0.0, -0.047], [-4.247, 4.248, -0.047], [0.0, 0.0, -0.047], [0.0, 4.248, -0.047], [-10.618, 0.0, 1.5], [-10.618, 4.248, 1.5], [-6.371, 0.0, 1.5], [-6.371, 4.248, 1.5], [-2.124, 0.0, 1.5], [-2.124, 4.248, 1.5], [-10.618, -2.124, 3.048], [-10.618, 2.124, 3.048], [-6.371, -2.124, 3.048], [-6.371, 2.124, 3.048], [-2.124, 6.372, 3.048], [-2.124, 2.124, 3.048], [-8.495, -2.124, 4.501], [-8.495, 2.124, 4.501], [-4.247, 6.372, 4.501], [-4.247, 2.124, 4.501], [0.0, 6.372, 4.501], [0.0, 2.124, 4.501], [-8.495, 0.0, 5.954], [-8.495, 4.248, 5.954], [-4.247, 0.0, 5.954], [-4.247, 4.248, 5.954], [0.0, 0.0, 5.954], [0.0, 4.248, 5.954], [-10.618, 0.0, 7.501], [-10.618, 4.248, 7.501], [-6.371, 0.0, 7.501], [-6.371, 4.248, 7.501], [-2.124, 0.0, 7.501], [-2.124, 4.248, 7.501], [-10.621, -2.124, 9.062], [-10.599, 2.123, 9.058], [-6.382, -2.118, 9.043], [-6.351, 2.117, 9.042], [-2.145, 6.374, 9.028], [-2.143, 2.119, 9.052], [-0.026, 6.371, 10.461], [-8.449, 2.098, 10.504], [-4.262, 6.398, 10.483], [-0.023, 2.118, 10.502], [-8.484, -2.124, 10.522], [-4.256, 2.082, 10.529], [-0.06, 4.258, 11.922], [-4.262, 4.255, 11.893], [-0.029, 8.478, 11.934], [-8.476, 4.235, 11.949], [-8.511, -0.013, 12.004], [-4.22, -0.03, 12.044], [-10.629, 4.032, 13.452], [-10.712, 0.154, 13.478], [-2.168, 4.433, 13.544], [-2.054, -0.085, 13.649], [-6.345, 4.198, 13.642], [-6.39, -0.035, 13.719], [-2.98, 2.166, 14.632], [-5.221, 6.335, 14.647], [-10.35, -2.154, 14.605], [-8.022, 2.066, 15.022], [-10.32, 2.093, 15.306], [-5.585, 2.064, 15.378], [-2.742, 6.406, 15.344], [-7.754, -2.12, 15.466], [-0.331, 2.06, 15.473], [-9.052, -0.052, 16.118], [-11.803, 4.119, 16.114], [-4.108, 0.008, 16.138], [-1.413, 4.317, 16.174], [-6.611, 4.263, 16.35], [-4.027, 4.238, 16.659], [-9.172, 4.248, 16.716], [-11.636, 0.041, 16.674], [-1.558, -0.083, 16.773], [-6.596, -0.046, 16.927], [-2.742, 2.117, 17.466], [-10.468, -2.149, 17.47], [-5.345, 6.338, 17.526], [-0.239, 6.346, 17.594], [-7.849, 2.112, 17.536], [-10.403, 2.101, 18.239], [-7.912, -2.161, 18.282], [-2.798, 6.339, 18.277], [-0.235, 2.095, 18.24], [-5.301, 2.119, 18.264], [-11.702, 4.225, 18.896], [-9.148, -0.02, 18.944], [-4.052, -0.022, 18.935], [-1.502, 4.219, 18.947], [-6.596, 4.226, 19.043], [-1.502, -0.022, 19.672], [-11.697, -0.013, 19.602], [-6.599, -0.031, 19.718], [-4.043, 4.222, 19.654], [-9.16, 4.226, 19.649], [-0.226, 6.354, 20.383], [-10.436, -2.143, 20.358], [-5.321, 6.352, 20.44], [-2.781, 2.095, 20.389], [-7.868, 2.092, 20.413], [-10.431, 2.094, 21.116], [-7.875, -2.152, 21.157], [-2.773, 6.368, 21.132], [-0.242, 2.104, 21.132], [-5.327, 2.079, 21.153], [-9.144, -0.032, 21.873], [-6.587, 4.214, 21.85], [-1.518, 4.239, 21.846], [-11.689, 4.227, 21.794], [-4.057, -0.026, 21.937], [-11.699, -0.022, 22.469], [-9.157, 4.205, 22.523], [-4.036, 4.228, 22.575], [-1.501, -0.015, 22.57], [-6.599, -0.05, 22.6]]}}, {"contact_face": "(001)", "contact_strains_percent": [1.2, -1.5], "area_angstrom2": 108.3, "formula": "As32Ge76In54P30Ti41", "electron_barrier_eV": -0.06, "hole_barrier_eV": 0.81, "interface_energy_J_per_m2": 1.12, "k_mesh": [4, 2, 1], "largest_force_eV_per_angstrom": 0.114, "relaxation_settled": true, "thickest_mixed_layer_angstrom": 1.0, "contact_atoms": 117, "contact_atoms_over_3.6_angstrom_from_the_semiconductors": 82, "structure_from_the_learned_potential": {"lattice_angstrom": [[0.0, 8.496, 0.0], [-12.742, -4.248, 0.0], [-5.422, -2.941, 46.312]], "species": ["Ge", "Ge", "Ge", "Ge", "Ge", "Ge", "Ge", "Ge", "Ge", "Ti", "Ti", "Ge", "Ti", "Ti", "Ti", "Ti", "As", "Ti", "Ge", "Ti", "Ti", "Ge", "Ge", "Ge", "Ge", "Ge", "Ti", "Ge", "Ge", "Ge", "P", "P", "P", "P", "P", "P", "In", "In", "In", "In", "In", "In", "As", "As", "As", "As", "As", "As", "In", "In", "In", "In", "In", "In", "P", "P", "P", "P", "P", "P", "In", "In", "In", "In", "In", "In", "As", "As", "As", "As", "As", "As", "In", "In", "In", "In", "In", "In", "P", "P", "P", "P", "P", "P", "In", "In", "In", "In", "In", "In", "As", "As", "As", "As", "As", "As", "In", "In", "In", "In", "In", "In", "P", "P", "P", "P", "P", "P", "In", "In", "In", "In", "In", "In", "As", "As", "As", "As", "As", "As", "In", "In", "In", "In", "In", "In", "P", "P", "P", "P", "P", "P", "In", "In", "In", "In", "In", "In", "As", "As", "As", "As", "As", "As", "Ge", "Ge", "Ge", "Ge", "Ti", "Ti", "Ti", "Ge", "Ti", "As", "Ge", "Ti", "Ti", "Ge", "Ti", "Ti", "Ge", "Ti", "Ti", "Ti", "Ge", "Ge", "Ge", "Ge", "Ge", "Ge", "Ge", "Ge", "Ge", "Ti", "Ti", "Ti", "Ti", "Ti", "Ge", "Ge", "Ge", "Ge", "Ge", "Ge", "Ge", "Ge", "Ge", "Ge", "Ge", "Ge", "Ge", "Ge", "Ge", "Ge", "Ge", "Ge", "Ge", "Ge", "Ti", "Ti", "Ti", "Ti", "Ti", "Ti", "Ti", "Ti", "Ti", "Ti", "Ge", "Ge", "Ge", "Ge", "Ge", "Ge", "Ge", "Ge", "Ge", "Ge", "Ge", "Ge", "Ge", "Ge", "Ge", "Ge", "Ge", "Ge", "Ge", "Ge", "Ti", "Ti", "Ti", "Ti", "Ti"], "cartesian_positions_angstrom": [[-2.349, 3.455, -17.816], [-2.337, 6.363, -17.792], [-10.007, -0.794, -17.76], [-7.416, 3.433, -17.789], [-10.038, 2.129, -17.767], [-12.514, 3.516, -17.759], [-4.941, 2.095, -17.73], [-4.912, -0.754, -17.641], [-12.554, -2.14, -17.627], [-9.99, 4.941, -17.801], [-2.298, 0.686, -17.803], [-7.449, -2.092, -17.654], [-12.539, 0.688, -17.704], [-4.866, 4.927, -17.729], [-7.407, 0.686, -17.672], [-3.571, 2.744, -15.652], [-3.476, -0.005, -15.626], [-1.142, 7.118, -15.645], [-6.206, 4.12, -15.63], [-8.75, 2.781, -15.642], [-11.162, -1.453, -15.539], [-1.245, 4.181, -15.598], [-8.948, 0.099, -15.577], [-11.246, 4.143, -15.578], [-8.635, -3.139, -15.58], [-3.5, 5.587, -15.439], [-6.192, -1.456, -15.414], [-1.031, 1.436, -15.293], [-11.319, 1.448, -15.327], [-6.26, 1.429, -14.686], [-8.288, -1.623, -13.847], [-12.326, -2.157, -13.496], [-0.152, 6.285, -13.553], [-4.755, 6.26, -13.521], [-4.298, 2.127, -13.416], [-8.177, 2.172, -13.383], [-8.384, 4.509, -12.182], [-4.169, -0.11, -12.13], [-0.148, 4.178, -12.09], [-12.59, 4.16, -12.101], [-4.442, 4.225, -11.971], [-8.54, 0.158, -11.859], [-2.038, -0.023, -10.577], [-10.499, 4.262, -10.554], [-2.232, 4.24, -10.517], [-10.743, 0.007, -10.496], [-6.302, -0.011, -10.5], [-6.468, 4.296, -10.381], [-10.617, -2.132, -8.954], [-10.608, 2.151, -8.951], [-6.368, -2.074, -8.9], [-6.376, 2.111, -8.935], [-2.122, 6.38, -8.965], [-2.132, 2.099, -8.973], [-8.495, -2.124, -7.501], [-8.495, 2.124, -7.501], [-4.247, 6.372, -7.501], [-4.247, 2.124, -7.501], [0.0, 6.372, -7.501], [0.0, 2.124, -7.501], [-8.495, 0.0, -6.048], [-8.495, 4.248, -6.048], [-4.247, 0.0, -6.048], [-4.247, 4.248, -6.048], [0.0, 0.0, -6.048], [0.0, 4.248, -6.048], [-10.618, 0.0, -4.501], [-10.618, 4.248, -4.501], [-6.371, 0.0, -4.501], [-6.371, 4.248, -4.501], [-2.124, 0.0, -4.501], [-2.124, 4.248, -4.501], [-10.618, -2.124, -2.952], [-10.618, 2.124, -2.952], [-6.371, -2.124, -2.952], [-6.371, 2.124, -2.952], [-2.124, 6.372, -2.952], [-2.124, 2.124, -2.952], [-8.495, -2.124, -1.5], [-8.495, 2.124, -1.5], [-4.247, 6.372, -1.5], [-4.247, 2.124, -1.5], [0.0, 6.372, -1.5], [0.0, 2.124, -1.5], [-8.495, 0.0, -0.047], [-8.495, 4.248, -0.047], [-4.247, 0.0, -0.047], [-4.247, 4.248, -0.047], [0.0, 0.0, -0.047], [0.0, 4.248, -0.047], [-10.618, 0.0, 1.5], [-10.618, 4.248, 1.5], [-6.371, 0.0, 1.5], [-6.371, 4.248, 1.5], [-2.124, 0.0, 1.5], [-2.124, 4.248, 1.5], [-10.618, -2.124, 3.048], [-10.618, 2.124, 3.048], [-6.371, -2.124, 3.048], [-6.371, 2.124, 3.048], [-2.124, 6.372, 3.048], [-2.124, 2.124, 3.048], [-8.495, -2.124, 4.501], [-8.495, 2.124, 4.501], [-4.247, 6.372, 4.501], [-4.247, 2.124, 4.501], [0.0, 6.372, 4.501], [0.0, 2.124, 4.501], [-8.495, 0.0, 5.954], [-8.495, 4.248, 5.954], [-4.247, 0.0, 5.954], [-4.247, 4.248, 5.954], [0.0, 0.0, 5.954], [0.0, 4.248, 5.954], [-10.618, 0.0, 7.501], [-10.618, 4.248, 7.501], [-6.371, 0.0, 7.501], [-6.371, 4.248, 7.501], [-2.124, 0.0, 7.501], [-2.124, 4.248, 7.501], [-10.599, -2.126, 9.028], [-10.631, 2.128, 9.076], [-6.359, -2.125, 9.022], [-6.412, 2.123, 9.028], [-2.089, 6.382, 9.047], [-2.154, 2.119, 9.028], [-12.744, -2.105, 10.436], [-4.291, 2.088, 10.461], [-8.472, -2.194, 10.484], [-4.23, 6.35, 10.464], [-8.496, 2.12, 10.564], [-0.003, 6.411, 10.592], [-8.512, -0.069, 11.913], [-4.327, -0.042, 11.919], [-4.35, 4.222, 11.873], [-12.676, -4.148, 12.004], [-0.115, 4.222, 11.936], [-8.368, 4.225, 12.046], [-2.176, 0.333, 13.414], [-10.708, -0.348, 13.431], [-6.425, -0.224, 13.544], [-2.29, 3.768, 13.51], [-10.464, 4.7, 13.606], [-6.235, 4.476, 13.689], [-3.127, 5.472, 15.176], [-9.291, 2.988, 15.236], [-1.528, 7.383, 15.297], [-10.968, 1.067, 15.438], [-2.689, 1.936, 15.416], [-10.498, -1.83, 15.475], [-5.54, 6.344, 15.401], [-5.176, 2.966, 15.37], [-7.352, 1.315, 15.481], [-0.202, 1.744, 15.447], [-7.951, -1.434, 15.524], [-0.759, 4.297, 15.543], [-11.706, 3.776, 15.648], [-4.717, 0.293, 15.637], [-3.914, 4.11, 17.543], [-9.108, 4.044, 17.713], [-9.056, 1.155, 17.59], [-1.31, -0.023, 17.718], [-6.531, -0.183, 17.698], [-11.605, -0.191, 17.787], [-6.5, 2.65, 17.588], [-6.712, 5.432, 17.532], [-1.383, 2.78, 17.676], [-4.056, 6.875, 17.645], [-11.521, -2.994, 17.72], [-9.139, -1.601, 17.788], [-3.826, 1.356, 17.77], [-1.348, 5.628, 17.693], [-11.585, 2.642, 17.875], [-5.227, 1.994, 19.852], [-7.766, -2.311, 19.886], [-10.265, 1.936, 19.908], [-0.128, 1.991, 19.878], [-2.679, 6.25, 19.822], [-5.271, 4.792, 19.728], [-7.773, 0.523, 19.866], [-10.303, 4.722, 19.915], [-0.167, 4.766, 19.904], [-2.653, 0.505, 19.881], [-5.244, -0.833, 19.848], [-7.787, 3.371, 19.857], [-10.353, -0.816, 19.953], [-0.129, 7.726, 19.935], [-2.706, 3.489, 19.83], [-6.495, 1.29, 22.027], [-9.042, -2.945, 22.057], [-11.603, 1.311, 22.049], [-1.41, 1.312, 22.056], [-3.983, 5.523, 21.976], [-6.499, -1.601, 22.045], [-9.032, 2.646, 22.072], [-11.617, -1.624, 22.083], [-1.431, 6.88, 22.057], [-3.952, 2.657, 22.02], [-6.483, 4.1, 22.011], [-9.026, -0.152, 22.064], [-11.589, 4.1, 22.095], [-1.423, 4.09, 22.056], [-3.946, -0.157, 22.027], [-7.753, 1.962, 24.221], [-10.322, -2.286, 24.231], [-0.12, 6.231, 24.225], [-2.682, 1.986, 24.22], [-5.209, 6.22, 24.196], [-7.771, 4.752, 24.213], [-10.322, 0.515, 24.208], [-0.143, 0.524, 24.238], [-2.698, 4.793, 24.197], [-5.221, 0.53, 24.194], [-7.77, -0.836, 24.238], [-10.32, 3.416, 24.248], [-0.152, 3.43, 24.236], [-2.69, -0.824, 24.228], [-5.228, 3.415, 24.201], [-9.064, 1.32, 26.378], [-11.617, -2.961, 26.419], [-1.406, 5.547, 26.376], [-3.975, 1.298, 26.392], [-6.49, 5.541, 26.354], [-9.079, -1.603, 26.414], [-11.604, 2.659, 26.439], [-1.401, 2.625, 26.426], [-3.977, 6.917, 26.396], [-6.479, 2.631, 26.396], [-9.063, 4.115, 26.407], [-11.578, -0.157, 26.361], [-1.392, -0.168, 26.404], [-3.947, 4.097, 26.362], [-6.459, -0.17, 26.379]]}, "structure_relaxed_in_r2scan": {"lattice_angstrom": [[0.0, 8.496, 0.0], [-12.742, -4.248, 0.0], [-5.437, -2.948, 46.401]], "species": ["Ge", "Ge", "Ge", "Ge", "Ge", "Ge", "Ge", "Ge", "Ge", "Ti", "Ti", "Ge", "Ti", "Ti", "Ti", "Ti", "As", "Ti", "Ge", "Ti", "Ti", "Ge", "Ge", "Ge", "Ge", "Ge", "Ti", "Ge", "Ge", "Ge", "P", "P", "P", "P", "P", "P", "In", "In", "In", "In", "In", "In", "As", "As", "As", "As", "As", "As", "In", "In", "In", "In", "In", "In", "P", "P", "P", "P", "P", "P", "In", "In", "In", "In", "In", "In", "As", "As", "As", "As", "As", "As", "In", "In", "In", "In", "In", "In", "P", "P", "P", "P", "P", "P", "In", "In", "In", "In", "In", "In", "As", "As", "As", "As", "As", "As", "In", "In", "In", "In", "In", "In", "P", "P", "P", "P", "P", "P", "In", "In", "In", "In", "In", "In", "As", "As", "As", "As", "As", "As", "In", "In", "In", "In", "In", "In", "P", "P", "P", "P", "P", "P", "In", "In", "In", "In", "In", "In", "As", "As", "As", "As", "As", "As", "Ge", "Ge", "Ge", "Ge", "Ti", "Ti", "Ti", "Ge", "Ti", "As", "Ge", "Ti", "Ti", "Ge", "Ti", "Ti", "Ge", "Ti", "Ti", "Ti", "Ge", "Ge", "Ge", "Ge", "Ge", "Ge", "Ge", "Ge", "Ge", "Ti", "Ti", "Ti", "Ti", "Ti", "Ge", "Ge", "Ge", "Ge", "Ge", "Ge", "Ge", "Ge", "Ge", "Ge", "Ge", "Ge", "Ge", "Ge", "Ge", "Ge", "Ge", "Ge", "Ge", "Ge", "Ti", "Ti", "Ti", "Ti", "Ti", "Ti", "Ti", "Ti", "Ti", "Ti", "Ge", "Ge", "Ge", "Ge", "Ge", "Ge", "Ge", "Ge", "Ge", "Ge", "Ge", "Ge", "Ge", "Ge", "Ge", "Ge", "Ge", "Ge", "Ge", "Ge", "Ti", "Ti", "Ti", "Ti", "Ti"], "cartesian_positions_angstrom": [[-2.356, 3.468, -17.838], [-2.322, 6.366, -17.847], [-9.961, -0.787, -17.761], [-7.39, 3.437, -17.808], [-10.054, 2.12, -17.795], [-12.486, 3.539, -17.765], [-4.932, 2.102, -17.77], [-4.895, -0.678, -17.645], [-12.498, -2.101, -17.593], [-9.98, 4.933, -17.843], [-2.282, 0.705, -17.824], [-7.39, -2.093, -17.765], [-12.552, 0.687, -17.685], [-4.895, 4.946, -17.773], [-7.402, 0.694, -17.799], [-3.569, 2.692, -15.636], [-3.349, -0.012, -15.594], [-1.136, 7.088, -15.7], [-6.132, 3.974, -15.647], [-8.768, 2.744, -15.642], [-10.927, -1.603, -15.436], [-1.457, 4.284, -15.588], [-8.762, 0.079, -15.67], [-11.202, 4.087, -15.58], [-8.492, -3.144, -15.731], [-3.644, 5.719, -15.492], [-6.246, -1.45, -15.471], [-0.978, 1.449, -15.34], [-11.29, 1.374, -15.377], [-6.159, 1.41, -14.614], [-8.686, -1.68, -13.89], [-12.35, -2.155, -13.49], [-0.107, 6.291, -13.578], [-4.855, 6.27, -13.504], [-4.188, 2.119, -13.334], [-8.135, 2.178, -13.38], [-8.427, 4.525, -12.227], [-4.164, -0.133, -12.103], [-0.148, 4.201, -12.106], [-12.584, 4.149, -12.099], [-4.445, 4.233, -11.963], [-8.544, 0.138, -11.918], [-2.027, -0.041, -10.563], [-10.498, 4.262, -10.537], [-2.226, 4.247, -10.511], [-10.737, 0.013, -10.508], [-6.324, -0.023, -10.513], [-6.502, 4.293, -10.402], [-10.618, -2.124, -8.964], [-10.608, 2.143, -8.96], [-6.372, -2.085, -8.912], [-6.383, 2.104, -8.956], [-2.116, 6.367, -8.962], [-2.129, 2.096, -8.985], [-8.495, -2.124, -7.501], [-8.495, 2.124, -7.501], [-4.247, 6.372, -7.501], [-4.247, 2.124, -7.501], [0.0, 6.372, -7.501], [0.0, 2.124, -7.501], [-8.495, 0.0, -6.048], [-8.495, 4.248, -6.048], [-4.247, 0.0, -6.048], [-4.247, 4.248, -6.048], [0.0, 0.0, -6.048], [0.0, 4.248, -6.048], [-10.618, 0.0, -4.501], [-10.618, 4.248, -4.501], [-6.371, 0.0, -4.501], [-6.371, 4.248, -4.501], [-2.124, 0.0, -4.501], [-2.124, 4.248, -4.501], [-10.618, -2.124, -2.952], [-10.618, 2.124, -2.952], [-6.371, -2.124, -2.952], [-6.371, 2.124, -2.952], [-2.124, 6.372, -2.952], [-2.124, 2.124, -2.952], [-8.495, -2.124, -1.5], [-8.495, 2.124, -1.5], [-4.247, 6.372, -1.5], [-4.247, 2.124, -1.5], [0.0, 6.372, -1.5], [0.0, 2.124, -1.5], [-8.495, 0.0, -0.047], [-8.495, 4.248, -0.047], [-4.247, 0.0, -0.047], [-4.247, 4.248, -0.047], [0.0, 0.0, -0.047], [0.0, 4.248, -0.047], [-10.618, 0.0, 1.5], [-10.618, 4.248, 1.5], [-6.371, 0.0, 1.5], [-6.371, 4.248, 1.5], [-2.124, 0.0, 1.5], [-2.124, 4.248, 1.5], [-10.618, -2.124, 3.048], [-10.618, 2.124, 3.048], [-6.371, -2.124, 3.048], [-6.371, 2.124, 3.048], [-2.124, 6.372, 3.048], [-2.124, 2.124, 3.048], [-8.495, -2.124, 4.501], [-8.495, 2.124, 4.501], [-4.247, 6.372, 4.501], [-4.247, 2.124, 4.501], [0.0, 6.372, 4.501], [0.0, 2.124, 4.501], [-8.495, 0.0, 5.954], [-8.495, 4.248, 5.954], [-4.247, 0.0, 5.954], [-4.247, 4.248, 5.954], [0.0, 0.0, 5.954], [0.0, 4.248, 5.954], [-10.618, 0.0, 7.501], [-10.618, 4.248, 7.501], [-6.371, 0.0, 7.501], [-6.371, 4.248, 7.501], [-2.124, 0.0, 7.501], [-2.124, 4.248, 7.501], [-10.601, -2.132, 9.046], [-10.64, 2.127, 9.085], [-6.372, -2.127, 9.038], [-6.399, 2.123, 9.043], [-2.089, 6.381, 9.061], [-2.143, 2.116, 9.041], [-12.746, -2.123, 10.458], [-4.281, 2.091, 10.476], [-8.473, -2.212, 10.502], [-4.238, 6.344, 10.471], [-8.498, 2.129, 10.551], [-0.008, 6.401, 10.603], [-8.546, -0.057, 11.903], [-4.311, -0.048, 11.934], [-4.355, 4.224, 11.906], [-12.664, -4.17, 12.035], [-0.141, 4.21, 11.962], [-8.351, 4.199, 12.088], [-2.156, 0.268, 13.437], [-10.721, -0.334, 13.395], [-6.456, -0.176, 13.509], [-2.298, 3.725, 13.519], [-10.444, 4.728, 13.604], [-6.235, 4.484, 13.715], [-3.195, 5.536, 15.092], [-9.354, 2.909, 15.179], [-1.5, 7.3, 15.326], [-11.079, 1.07, 15.41], [-2.682, 1.874, 15.425], [-10.474, -1.75, 15.492], [-5.574, 6.37, 15.446], [-5.118, 2.988, 15.376], [-7.343, 1.367, 15.499], [-0.192, 1.821, 15.406], [-7.962, -1.316, 15.461], [-0.821, 4.353, 15.548], [-11.722, 3.826, 15.622], [-4.785, 0.348, 15.519], [-3.878, 4.104, 17.556], [-9.08, 4.087, 17.653], [-9.03, 1.181, 17.54], [-1.263, -0.007, 17.689], [-6.494, -0.168, 17.694], [-11.631, -0.203, 17.769], [-6.484, 2.688, 17.564], [-6.621, 5.463, 17.585], [-1.417, 2.766, 17.652], [-3.99, 6.896, 17.58], [-11.514, -2.968, 17.666], [-9.101, -1.579, 17.768], [-3.87, 1.311, 17.73], [-1.393, 5.591, 17.718], [-11.511, 2.679, 17.817], [-5.211, 1.991, 19.854], [-7.767, -2.289, 19.881], [-10.264, 1.942, 19.882], [-0.122, 1.988, 19.861], [-2.674, 6.247, 19.841], [-5.235, 4.816, 19.752], [-7.768, 0.552, 19.849], [-10.304, 4.742, 19.89], [-0.169, 4.783, 19.896], [-2.645, 0.527, 19.861], [-5.208, -0.838, 19.843], [-7.774, 3.378, 19.828], [-10.339, -0.82, 19.924], [-0.103, 7.693, 19.9], [-2.691, 3.463, 19.843], [-6.493, 1.281, 22.041], [-9.033, -2.96, 22.059], [-11.584, 1.291, 22.056], [-1.392, 1.293, 22.06], [-3.962, 5.521, 22.018], [-6.487, -1.573, 22.044], [-9.022, 2.674, 22.06], [-11.612, -1.599, 22.074], [-1.418, 6.908, 22.064], [-3.952, 2.673, 22.034], [-6.489, 4.107, 22.027], [-9.022, -0.146, 22.069], [-11.585, 4.101, 22.1], [-1.41, 4.092, 22.08], [-3.935, -0.142, 22.05], [-7.757, 1.971, 24.247], [-10.314, -2.277, 24.234], [-0.119, 6.222, 24.233], [-2.688, 1.984, 24.236], [-5.217, 6.228, 24.22], [-7.757, 4.785, 24.249], [-10.306, 0.537, 24.226], [-0.136, 0.532, 24.261], [-2.686, 4.802, 24.234], [-5.226, 0.547, 24.236], [-7.756, -0.844, 24.266], [-10.298, 3.404, 24.255], [-0.14, 3.414, 24.251], [-2.687, -0.841, 24.256], [-5.227, 3.404, 24.225], [-9.053, 1.31, 26.426], [-11.586, -2.968, 26.432], [-1.399, 5.534, 26.412], [-3.967, 1.272, 26.46], [-6.477, 5.521, 26.413], [-9.069, -1.573, 26.44], [-11.587, 2.668, 26.436], [-1.422, 2.646, 26.445], [-3.965, 6.923, 26.425], [-6.477, 2.653, 26.446], [-9.08, 4.129, 26.45], [-11.569, -0.161, 26.393], [-1.402, -0.157, 26.447], [-3.96, 4.098, 26.408], [-6.443, -0.171, 26.452]]}}], "notes_on_the_results": {"notes": ["in cells 1, 2, 3 and 4 the two interfaces together are rich in the semiconductor's anions, as the search could choose among a face's endings and add atoms; a real contact with fewer to draw on could have another barrier", "at electron barriers under 0.10 eV the Fermi level is inside r²SCAN's own conduction band, whose electrons may hold the barrier up", "in 1 of its 4 cells the two crystals have mixed, so the interface isn't abrupt: the barrier there is that of the mixed layer found, and not of the contact's own crystal and face, and the interface energy includes the heat of that reaction, as far as this thin cell and short search let it go", "the search could add or remove atoms at the chemical potentials given, as if from a reservoir, and the interface energy includes what that gained; had the two crystals been their only source, with pure elements left over or the alloy's proportions shifted, the same cells would give 1.36 J/m², or less if those elements reacted in turn", "along (001) this ordered alloy is a stack of pure planes, and the search tried only three of each face's four endings, so which parent compound's layer meets the contact, and a surplus of up to a plane, may come from that limit or from only a slight preference"]}, "run_times": ["structure search with the learned potential PET-MAD, 7 runs (68 to 233 atoms): 575 to 1,179 s each on 16 vCPUs (AMD EPYC, Intel Xeon).", "r²SCAN relaxation in our DFT code (68 atoms): 52 s on 16 vCPUs (AMD EPYC).", "r²SCAN single point in our DFT code (68 atoms): 196 s on 16 vCPUs (Intel Xeon).", "r²SCAN relaxation in our DFT code, 3 runs (197 to 233 atoms): 226 to 533 s each on 60 vCPUs (AMD EPYC).", "r²SCAN single point in our DFT code, 3 runs (197 to 233 atoms): 169 to 288 s each on 60 vCPUs (AMD EPYC)."]}